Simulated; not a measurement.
{"formula": "Bi2CuTiS5", "space_group": "Cmc2_1", "property": "Bader charges", "method": {"name": "r²SCAN+rVV10, with Bader's analysis of the density", "program": "our DFT code", "known_error": "In our tests on over 100 crystals, our DFT code's and VASP's mean charges of an element differed by 0.01 e in the median, and by about 0.3 e at most, in perchlorates, where our DFT code's match a calculation with all the electrons."}, "notes": ["Sites are numbered by element in the order of the structure's list, and are given only where an element's atoms differ by 0.05 e or more.", "A Bader charge is not an oxidation state: in a salt it's usually smaller, and in an alloy it also counts how the atoms share the space.", "Our own script averages the atoms' charges, and gives any maximum of the density on a bond between two like atoms of a non-metal or metalloid to those atoms.", "Electrons between the atoms, as in an electride, count as an atom's unless the density has a maximum there.", "The values leave out spin–orbit coupling.", "The remaining notes are on the crystal's structure and ground state.", "r²SCAN+rVV10 can give a metal moments that are too large, or that the real one lacks, and can choose the wrong order."], "caution": "The crystal's structure or ground state is in some doubt; see the notes after the results.", "values": {"mean_charges_e": {"Bi": 1.25, "Cu": 0.51, "Ti": 1.76, "S": -0.96}, "charges_of_unlike_sites_e": {"Bi1": 1.28, "Bi2": 1.22, "S1": -0.92, "S2": -1.03, "S3": -1.04, "S4": -0.93, "S5": -0.87}, "mean_basin_volumes_Å3": {"Bi": 22.3, "Cu": 12.3, "Ti": 9.4, "S": 23.5}}, "structure": {"cell": {"a": 3.635, "b": 16.402, "c": 12.33}, "sites": [["Bi", "4a", 0, 0.1239, 0], ["Bi", "4a", 0, 0.1207, 0.3542], ["Cu", "4a", 0, 0.4351, 0.1343], ["Ti", "4a", 0, 0.1869, 0.7051], ["S", "4a", 0, 0.0482, 0.7414], ["S", "4a", 0, 0.2852, 0.3465], ["S", "4a", 0, 0.3057, 0.071], ["S", "4a", 0, 0.3487, 0.6938], ["S", "4a", 0, 0.4938, 0.4781]], "relaxed_in": "r²SCAN+rVV10", "starting_structure": "a calculated one from the Alexandria database"}, "ground_state": {"method": "r²SCAN+rVV10", "program": "our DFT code", "energy_above_hull_meV_per_atom": 95, "magnetic_order": "ferromagnetic", "kind_of_order_is_decided_in_this_method": false}, "notes_on_the_results": {"notes": ["The remaining notes are on the crystal's structure and ground state.", "The magnetic order is undecided, since the lowest states are too close to rank with confidence.", "Spin–orbit coupling takes the ground state's largest spin moment from 0.28 to 0.08 μB."]}, "run_times": {"this_property": ["Our DFT code, r²SCAN+rVV10 single point with Bader charges (18 atoms, 240 k-points, spin-polarised): 2.6 min on 16 vCPUs (AMD EPYC)."]}}